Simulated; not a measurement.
{"formula": "SiO2", "space_group": "C222", "property": "spin–orbit splittings at the band edges", "method": {"name": "r²SCAN with spin–orbit coupling", "program": "dft", "known_error": "In our tests on 11 semiconductors with no atom heavier than tellurium, r²SCAN's split-off energies were typically 5% under the measured ones (in Carrier and Wei, arXiv:cond-mat/0403409), while its gaps are usually too narrow, and its spin splittings have had only one test against measurement (Sakano et al., arXiv:1205.3005)."}, "notes": ["The bands, and so the gap, were made self-consistent with spin–orbit coupling, with no atom moved.", "Coordinates of k are in the reciprocal axes of the conventional cell.", "The remaining notes are on the crystal's structure and ground state.", "The gap in r²SCAN is typically 20 to 30% too narrow, by our tests."], "caution": "The crystal's structure or ground state is in some doubt; see the notes after the results.", "values": {"r²SCAN_gap_without_the_coupling_eV": 6.55, "r²SCAN_gap_with_the_coupling_eV": 6.55, "valence_top_at": "zone-boundary point k = (0, 1, 0)", "conduction_bottom_at": "Γ", "valence_spin_splitting_meV": 0, "valence_spin_splitting_coefficient_α_eV_Å": "under 0.05", "conduction_spin_splitting_meV": 0, "conduction_spin_splitting_coefficient_α_eV_Å": "under 0.05"}, "measured": ["Measured on SiO2 (amorphous, fused silica): band gap 9.0 eV (298 K).", "Measured on SiO2 (phase not stated): band gap 9.0 eV (indirect).", "Measured on SiO2 (amorphous, fused silica): band gap 8.9 eV."], "structure": {"cell": {"a": 16.459, "b": 20.191, "c": 5.041}, "sites": [["Si", "8l", 0.0927, 0.1204, 0.5584], ["Si", "8l", 0.0922, 0.2782, 0.5646], ["Si", "8l", 0.1857, 0.0756, 0.0547], ["Si", "8l", 0.1883, 0.3113, 0.066], ["O", "4e", 0.2106, 0, 0], ["O", "4h", 0, 0.0998, 0.5], ["O", "4h", 0, 0.2988, 0.5], ["O", "4k", 0.25, 0.25, 0.0344], ["O", "8l", 0.1037, 0.1994, 0.5276], ["O", "8l", 0.1135, 0.3008, 0.8631], ["O", "8l", 0.1136, 0.0984, 0.8575], ["O", "8l", 0.1535, 0.0836, 0.3556], ["O", "8l", 0.1536, 0.3152, 0.3643], ["O", "8l", 0.2348, 0.3796, 0.0033]], "relaxed_in": "r²SCAN", "starting_structure": "a calculated one from the Materials Project"}, "ground_state": {"method": "r²SCAN", "program": "dft", "energy_above_hull_meV_per_atom": 13, "magnetic_order": "none"}, "notes_on_the_results": {"notes": ["Without the coupling, neither edge is a threefold level that lies clear of the other bands, so no split-off energy is given.", "Spins at the valence edge: the band's two branches lie within 1 meV of each other. Near the zone-boundary point k = (0, 1, 0) they have no splitting that is linear in k, or one with a coefficient under 0.05 eV Å.", "Spins at the conduction edge: the band's two branches lie within 1 meV of each other. Near Γ they have no splitting that is linear in k, or one with a coefficient under 0.05 eV Å.", "The remaining notes are on the crystal's structure and ground state.", "The crystal lies 13 meV per atom above another structure of this formula, a measured one (COD 9005017) in space group P3_221."]}, "run_times": {"this_property": ["r²SCAN+SOC single point with band energies (48 atoms, 12 k-points, with a search for the band edges over many further k-points): 4.2 min on 16 vCPUs (AMD EPYC)."]}}